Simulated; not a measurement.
{"formula": "CsLiBeBr4", "space_group": "P2_1/m", "property": "band gap", "method": {"name": "HSE06, without phonons or spin–orbit coupling, but for the values that name the coupling", "program": "dft"}, "notes": ["Coordinates of k are in the reciprocal axes of the conventional cell."], "structure": {"cell": {"a": 5.961, "b": 7.324, "c": 9.533, "beta": 106.8}, "sites": [["Cs", "2e", 0.2269, 0.25, 0.3862], ["Li", "2e", 0.6197, 0.25, 0.9949], ["Be", "2e", 0.13, 0.25, 0.7952], ["Br", "2e", 0.0439, 0.25, 0.9993], ["Br", "2e", 0.8286, 0.25, 0.6044], ["Br", "4f", 0.3584, 0.0103, 0.7913]], "relaxed_in": "r²SCAN+rVV10", "starting_structure": "a calculated one from the Alexandria database"}, "values": {"band_gap_eV": 5.52, "gap_type": "direct", "valence_top_at": "Γ", "conduction_bottom_at": "Γ", "least_direct_gap_eV": 5.52, "band_gap_with_spin_orbit_eV": 5.49}, "ground_state": {"method": "r²SCAN+rVV10", "program": "dft", "energy_above_hull_meV_per_atom": 18, "band_gap_eV": 4.99, "magnetic_order": "none"}, "notes_on_the_results": {"notes": ["The valence bands are as high at the zone-boundary point k = (0, 0, 0.5), to within 0.01 eV.", "The gap with spin–orbit coupling is HSE06's, less the 0.03 eV that the coupling takes from the gap in r²SCAN on this structure."], "on_the_method": {"known_error": "In our tests on ten ionic halides to which it gave 4 to 6 eV, HSE06 was 1.1 to 2.6 eV narrower than the measured band gap."}}, "run_times": {"this_property": ["HSE06 single point with band energies (14 atoms, 16 k-points, bands at 2 k-points): 21 s on 16 vCPUs (Intel Xeon).", "r²SCAN single point (14 atoms, 24 k-points): 10 s on 4 vCPUs (Intel Xeon).", "r²SCAN single point (14 atoms, 108 k-points): 9 s on 16 vCPUs (Intel Xeon).", "r²SCAN single point with band energies (14 atoms, 24 k-points, bands at 87 k-points): 12 s on 16 vCPUs (Intel Xeon).", "r²SCAN single point with band energies (14 atoms, 24 k-points, bands at 21 k-points): 15 s on 4 vCPUs (Intel Xeon).", "r²SCAN+SOC single point with band energies (14 atoms, 24 k-points, with a search for the band edges over many further k-points): 19 s on 16 vCPUs (Intel Xeon).", "Together these used 18 vCPU-minutes.", "Of these, the runs added for a study of the band edges with spin–orbit coupling (methods run: r²SCAN, r²SCAN+SOC) used 12 vCPU-minutes.", "A calculation may also rest on runs that weren't added for it."]}}